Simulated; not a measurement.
{"formula": "TaFe2B", "space_group": "Cmcm", "property": "a calculation that gave no result", "of": {"calculation": "magnetocrystalline anisotropy", "settings": {"functional": "r2SCAN", "self-consistent": false}}, "method": {"name": "magnetocrystalline anisotropy, for the crystal as relaxed in r²SCAN", "program": "dft"}, "notes": ["The remaining notes are on the crystal's structure and ground state.", "r²SCAN puts the magnetic metals Cr, Fe and Co too low in energy beside many of their compounds, so one that has been made can seem unstable, most of all where that element is among its competing phases.", "r²SCAN can give a metal moments that are too large, or that the real one lacks, and can choose the wrong order."], "caution": "The crystal's structure or ground state is in some doubt; see the notes after the results.", "structure": {"cell": {"a": 3.074, "b": 8.764, "c": 6.569}, "sites": [["Ta", "4c", 0, 0.0544, 0.25], ["Fe", "8f", 0, 0.3487, 0.0537], ["B", "4c", 0, 0.7699, 0.25]], "relaxed_in": "r²SCAN", "starting_structure": "a calculated one from the Alexandria database"}, "ground_state": {"method": "r²SCAN", "program": "dft", "energy_above_hull_meV_per_atom": 89, "magnetic_order": "antiferromagnetic"}, "notes_on_the_results": {"notes": ["The anisotropy is not settled, since spin–orbit coupling cants the spins or mixes the levels too strongly for second variation to hold. Second variation gives K = 3.26 MJ/m³, which isn't given as a value. Spin–orbit coupling is added to the collinear state by second variation. In r²SCAN the spin moments within atomic spheres are Ta ±0.09, Fe ±1.88, B ±0.10 μB. The finest k-mesh has 5,832 points, with 104 empty bands and a smearing of 0.1 eV.", "The remaining notes are on the crystal's structure and ground state.", "Against the structure on which the magnetic orders were first compared, the lowest one's relaxation strains the crystal by up to 1.4% and shifts atoms by up to 0.06 Å."]}, "run_times": {"this_calculation": ["r²SCAN single point with force-theorem magnetic anisotropy, 3 runs (16 atoms, 216 k-points, spin-polarised): from 42 s to 6.4 min (5,832-point k-mesh for the non-self-consistent bands) on 16 vCPUs (AMD EPYC), summing to 9.4 min.", "pymatgen, Ewald sums of magnetic dipoles: 1 s on 4 vCPUs (AMD EPYC).", "Together these used 2.5 vCPU-hours."]}}